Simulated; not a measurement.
{"formula": "LiMgPaS4", "space_group": "Imma", "property": "effective masses", "method": {"name": "r²SCAN without spin–orbit coupling or phonons, as the bare bands' conductivity masses, averaged over each edge's carriers at 300 K", "program": "The DFT code and BoltzTraP2 26.3.1"}, "notes": ["A carrier's mass is the harmonic mean over directions.", "The distance to the next band is the least at one k-point, among the states within 0.1 eV of the edge.", "Values are capped at 50 mₑ. A heavier mass is only rough, and the interpolation's noise can make it far too light.", "In reality an actinide's 5f bands are much changed by spin–orbit coupling and by correlation, which are left out, so the figures for any edge that is made of them are only a rough guide.", "Coordinates of k are in the reciprocal axes of the conventional cell.", "The remaining notes are on the crystal's structure and ground state.", "Few compounds of Pa have been made, so a missing competing phase is likelier than usual.", "The gap in r²SCAN is typically 20 to 30% too narrow, by our tests.", "With spin–orbit coupling a gap in r²SCAN is usually too narrow, so it needn't be nearer the real one than the gap without."], "caution": "Some of these results are doubtful; see the notes after them.", "values": {"electron_mass_mₑ": 6.5, "electron_masses_by_direction_mₑ": {"along b": 3.1, "along a": 7.7, "along c": "over 50"}, "electron_density_of_states_mass_mₑ": 7.9, "effective_density_of_conduction_states_at_300_K_per_cm3": 5.5e+20, "conduction_bottom_at": "Γ", "distance_to_the_next_conduction_band_eV": 0.04, "hole_mass_mₑ": 1.7, "hole_masses_by_direction_mₑ": {"along c": 1.1, "along a": 1.9, "along b": 3.1}, "hole_density_of_states_mass_mₑ": 5.2, "effective_density_of_valence_states_at_300_K_per_cm3": 3e+20, "valence_top_at": "near k = (0.6, 0.2, 0)", "distance_to_the_next_valence_band_eV": 0.07}, "structure": {"cell": {"a": 7.518, "b": 8.133, "c": 10.457}, "sites": [["Li", "4e", 0, 0.25, 0.6521], ["Mg", "4c", 0.25, 0.25, 0.25], ["Pa", "4a", 0, 0, 0], ["S", "8h", 0, 0.0288, 0.2464], ["S", "8i", 0.2332, 0.25, 0.9953]], "relaxed_in": "r²SCAN", "starting_structure": "a calculated one from the Alexandria database"}, "ground_state": {"method": "r²SCAN", "program": "dft", "energy_above_hull_meV_per_atom": 15, "magnetic_order": "none"}, "notes_on_the_results": {"notes": ["Electrons, whose edge lies at Γ: 3.08 mₑ along b, 7.70 along a and 100 along c, with a harmonic mean of 6.47. Their density-of-states mass, with all bands and valleys, is 7.88 mₑ. At the edge's own wavevector, the next band lies 0.14 eV higher. Among the states within 0.1 eV of the edge, that vertical distance falls to about 0.04 eV."], "on_the_method": {"known_error": "We have no test on bands as narrow as its electrons', whose masses depend strongly on the functional, and whose real carriers often hop as small polarons."}}, "run_times": {"this_property": ["r²SCAN single point with band energies, 2 runs (14 atoms, 3×3×3 k-mesh): 11 s (bands at 1 k-point) and 23 s (bands at 38 k-points) on 4 vCPUs (Intel Xeon).", "r²SCAN single point with band energies, 5 runs (14 atoms, 3×3×3 k-mesh): from 17 s (bands at 258 k-points) to 29 s (bands at 320 k-points) on 16 vCPUs (Intel Xeon), summing to 2.0 min.", "BoltzTraP2, band interpolation and Boltzmann transport (14 atoms, 14 bands, 766 irreducible k-points): 23 s on 4 vCPUs (AMD EPYC).", "Together these used 36 vCPU-minutes."]}}